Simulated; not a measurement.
{"formula": "C11H10AuCl4N", "space_group": "P-1", "property": "spin–orbit splittings at the band edges", "method": {"name": "r²SCAN with spin–orbit coupling", "program": "dft", "known_error": "In our tests on 11 semiconductors with no atom heavier than tellurium, r²SCAN's split-off energies were typically 5% under the measured ones (in Carrier and Wei, arXiv:cond-mat/0403409), while its gaps are usually too narrow, and its spin splittings have had only one test against measurement (Sakano et al., arXiv:1205.3005)."}, "notes": ["The bands, and so the gap, were made self-consistent with spin–orbit coupling, with no atom moved.", "The crystal has an inversion, which with time reversal keeps every level twofold, so no band's spins are split.", "Coordinates of k are in the reciprocal axes of the conventional cell."], "caution": "The crystal's structure or ground state is in some doubt; see the notes after the results.", "values": {"r²SCAN_gap_without_the_coupling_eV": 1.08, "r²SCAN_gap_with_the_coupling_eV": 1.14, "valence_top_at": "near k = (0, 0.33, −0.33)", "conduction_bottom_at": "zone-boundary point k = (0, 0.5, 0)", "valence_spin_splitting_meV": 0, "valence_spin_splitting_coefficient_α_eV_Å": 0, "conduction_spin_splitting_meV": 0, "conduction_spin_splitting_coefficient_α_eV_Å": 0}, "structure": {"cell": {"a": 7.745, "b": 8.363, "c": 10.688, "alpha": 91.29, "beta": 107.41, "gamma": 98.28}, "sites": [["N", "2i", 0.151, 0.2852, 0.1403], ["H", "2i", 0.0544, 0.3532, 0.5642], ["H", "2i", 0.0677, 0.1235, 0.4186], ["H", "2i", 0.1289, 0.7423, 0.9515], ["H", "2i", 0.1466, 0.4674, 0.8567], ["H", "2i", 0.1375, 0.6972, 0.2852], ["H", "2i", 0.157, 0.1752, 0.0997], ["H", "2i", 0.3382, 0.5155, 0.7066], ["H", "2i", 0.3479, 0.7672, 0.456], ["H", "2i", 0.3698, 0.0669, 0.409], ["H", "2i", 0.4271, 0.3086, 0.2341], ["Au", "2i", 0.3801, 0.0708, 0.8369], ["C", "2i", 0.0115, 0.6631, 0.8871], ["C", "2i", 0.0176, 0.5133, 0.8335], ["C", "2i", 0.1429, 0.5777, 0.247], ["C", "2i", 0.186, 0.326, 0.561], ["C", "2i", 0.193, 0.1969, 0.4792], ["C", "2i", 0.3083, 0.3684, 0.2192], ["C", "2i", 0.3109, 0.5199, 0.2766], ["C", "2i", 0.3465, 0.4189, 0.6404], ["C", "2i", 0.3622, 0.1645, 0.4746], ["C", "2i", 0.4774, 0.7415, 0.4478], ["C", "2i", 0.4823, 0.6143, 0.3623], ["Cl", "2i", 0.0837, 0.0859, 0.8314], ["Cl", "2i", 0.2816, 0.8369, 0.7012], ["Cl", "2i", 0.3225, 0.943, 0.1549], ["Cl", "2i", 0.4804, 0.3077, 0.9687]], "relaxed_in": "r²SCAN+rVV10", "starting_structure": "a measured one from the Crystallography Open Database"}, "ground_state": {"method": "r²SCAN+rVV10", "program": "dft", "energy_above_hull_meV_per_atom": 164, "magnetic_order": "none"}, "notes_on_the_results": {"notes": ["Without the coupling, neither edge is a threefold level that lies clear of the other bands, so no split-off energy is given.", "The remaining notes are on the crystal's structure and ground state.", "Its volume ends 6% smaller than in the measured structure from which it began. The calculation leaves out thermal and zero-point expansion.", "In our tests on crystals of molecules, so narrow a gap in r²SCAN+rVV10 was typically 25 to 40% narrower than HSE06's."]}, "run_times": {"this_property": ["r²SCAN single point, 2 runs (54 atoms): 12 s (18 k-points) and 25 s (72 k-points) on 16 vCPUs (Intel Xeon).", "r²SCAN single point with band energies, 3 runs (54 atoms, 18 k-points): from 20 s (bands at 54 k-points) to 38 s (bands at 96 k-points) on 16 vCPUs (Intel Xeon), summing to 88 s.", "r²SCAN+SOC single point with band energies (54 atoms, 18 k-points, with a search for the band edges over many further k-points): 34 s on 16 vCPUs (Intel Xeon).", "Together these used 42 vCPU-minutes."]}}